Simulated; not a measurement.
{"property": "capture of carriers at a defect's level", "host": "β-Ga₂O₃", "formula": "Ga2O3", "space_group": "C2/m", "defect": "Al on a site of Ga next to Mg on a site of Ga", "symbol": "Al_Ga–Mg_Ga", "level": "(0/-1)", "lies_on": "site 2 of Ga's 2 kinds (6 O at a mean 2.00 Å in the crystal) and site 2 of Ga's 2 kinds (6 O at a mean 2.00 Å in the crystal)", "series": ["Capture at the levels of Al_Ga–Mg_Ga in β-Ga₂O₃", "Capture at the (0/-1) level of Al_Ga in β-Ga₂O₃, alone and with a neighbouring defect", "Capture at the (0/-1) level of Mg_Ga in β-Ga₂O₃, alone and with a neighbouring defect"], "method": "Every value is calculated by DFT, and not measured, in our plane-wave PAW DFT code. Each is under its method's name: the screened hybrid HSE06; DD-r²SCAN, which is r²SCAN with a share of 1/ε∞ = 0.265 of unscreened exact exchange; the middle-range hybrid HISS; or plain r²SCAN, whose gap is too narrow. The cell has 170 sites, on r²SCAN's lattice, with one mean-value k-point and smooth cutoffs centred on 510 eV (HSE06 and HISS) and 540 eV (DD-r²SCAN and r²SCAN). Each charge's start came from a search of many sites, shapes and spins in r²SCAN and HSE06, on an earlier build. HSE06 relaxed those starts. To find two states that a downhill path joins, one charge's structure is then given the other charge and relaxed. Each method relaxed both states at those spins, and followed each along the line through the minima, with closed shells kept unpolarised. Lower electronic states were searched for at both minima's structures, and not at the other points. The points take a looser SCF tolerance than the default, which moved a test's energy by under 0.2 meV. Where the carrier leaves its orbital on the defect, the difference of the two curves is extended as a straight line. Levels have Kumagai and Oba's correction (Phys. Rev. B 89, 195205), and count from that method's own band edges. The ions beyond the cell are added, as a second vibration that a point charge displaces, to the relaxation energies, Huang–Rhys factors, light, barriers and cross-sections. Cross-sections follow Alkauskas, Yan and Van de Walle (Phys. Rev. B 90, 075202), on each method's anharmonic curves. All take HSE06's electron–phonon coupling with the bands within 26 meV of the edge, uncorrected for the cell's charge, and a point charge's Sommerfeld factor at HSE06's harmonic mean mass. That analysis is by our own code. There is no spin–orbit coupling, dispersion term, vibrational entropy or narrowing of the gap by vibrations.", "lab_check": {"result": "This kind missed most of the marks that were set before it was compared with measurements. Only its levels passed. The figures are HSE06's, mostly for Si, Ge and GaN, and no gate oxide or silicon nitride was checked.", "levels": "Passed in HSE06 and DD-r²SCAN, and missed in the other two. 55 of 57 were found, and missed by 0.13 eV on average (10% of the gap), and by up to 0.67. DD-r²SCAN's missed by 0.13, HISS's by 0.18 and r²SCAN's by 0.28. Differences within a host missed by 0.14 eV, which is 90% of their mean size, though those over 0.2 eV had the right sign in 93% of pairs. The only three in oxides (Ga₂O₃ and ZnO) were all about 0.4 eV too shallow (34 to 71% of their depth). HSE06's gaps of GaN and AlN are 8% too narrow, and the other hybrids' 5 to 16% too wide. Oxides' gaps may be further off.", "relaxation_energies": "Missed. 20 were too large by 0.17 eV on average (53% of the measured mean), as an offset and not a factor, and the other hybrids' were larger still. In GaN about 0.07 eV of that comes from how the measured ones are defined. Changes within a host were good to 28%, and those over 0.1 eV had the right sign in 96% of pairs. Ten phonon energies were 37% too low, largely as they leave out the ions beyond the cell.", "light": "Missed. All 16 energies were too low, by 0.45 eV on average (17%; DD-r²SCAN's missed by 12% and HISS's by 11%) and by up to 1.3 in ZnO, though changes over 0.2 eV within a host all had the right sign. Ten widths in GaN were within 11% on average, but their order was unreliable.", "cross_sections": "Missed badly. 30 of 44 got a value. The 16 that release under three times their relaxation energy were off by a median factor of 10, and by up to 10⁵. The other 14 were off by a median factor of about 6,000, and by up to 10¹⁰ or more, nearly all too low, as were all 7 at attractive centres.", "barriers": "Missed. The cross-sections' own had a value for only 11, which missed by 0.02 eV on average, or as much as their size. Of the 16 classical barriers on the curves, 8 were under 0.1 eV, and the rest were 0.12 to 2.3 eV. So a high barrier or a small cross-section here doesn't show that the real capture is slow."}, "known_error": "A random sample, of 69 levels of 25 defects, was repeated in HSE06 in a cell about twice as large, at one k-point. In gaps over 2 eV the levels moved by 0.3% of the gap on average, the relaxation energies by 1.5% of their mean and the barriers by 5% of theirs. In narrower gaps those were 1.3%, 7% and 27%, the last mostly in a few cases. Cross-sections typically moved under twofold, but at worst by over 10⁵ (in Ge). By the later, fuller set of those repeats, about one in nine distances between the minima, and one in seven Huang–Rhys factors, moved by 10% or more. Searching 26 crossings in all coordinates changed their barriers by about 20% of their mean, and lowered 5 by over 0.1 eV. In a small cell, VASP's HSE06 repeated 172 sums of the two relaxation energies to 0.3% of their mean in the wider gaps, and to 0.5% in the narrower. In one more it ended in another electronic state, and was 55% higher. A barrier that rests on an extended curve is rough. Searching 61 defects again, with three times the random moves, found a lower state at 7 of their 183 stable charges (4%).", "definitions": "Q is the mass-weighted distance along the straight line from the higher charge's minimum (x = 0) to the lower's (x = 1). A charge's relaxation energy is its energy at the other's structure above its own minimum. Its phonon energy is from the cell's curvature along Q about that minimum, and its Huang–Rhys factor counts the phonons in its relaxation. A barrier on the curves is the least classical energy at which the two states meet, with the carrier at its band's edge. Tunnelling or a crossing off the line can make a real activation energy far lower, and a repulsive centre's field adds to it. Marcus's is (released − λ)²/4λ, for the mean relaxation energy λ, where the two are within twofold. A capture is inverted if it releases more than the final charge's relaxation energy. Light's energies are vertical ones, between the level and that band's edge. They're given where they lie in the gap and both charges keep the carrier on the defect, and don't show that it glows. A width is at half height, for a Gaussian. It takes one vibration along the line for all those in the cell, and so is narrower than they would give wherever soft and stiff ones both take part. A cross-section is for direct capture by many phonons alone, into one final structure, and is the coefficient over √(3kT/m), with the density-of-states mass. It leaves out capture through excited or hydrogen-like states, other vibrations, Auger capture and light, so a real one can be far larger. The carrier is taken to be in its band, though many oxides trap holes by themselves. A host's atom between the sites, with an empty site beside it, has sometimes just swung aside by about 1 Å, with its bonds whole. A small v is a vacancy.", "notes_with_values_in_HSE06_unless_they_name_another_method": ["In this host HSE06 traps a hole with no defect, about 0.24 eV from its band's edge. So a defect binds one only by as much as its level is deeper than that.", "Some of these results are doubtful; see the notes after them."], "band_gap_eV": {"HSE06": 4.21, "DD-r²SCAN": 5.54, "HISS": 5.39, "r²SCAN": 3.02}, "level_above_valence_band_eV": {"HSE06": 0.83, "DD-r²SCAN": 1.63, "HISS": 1.46, "r²SCAN": 0.25}, "distance_between_the_minima_u½Å": {"HSE06": 2.35, "DD-r²SCAN": 2.48, "HISS": 2.54, "r²SCAN": 0.87}, "longest_move_of_an_atom_Å": {"HSE06": 0.2, "DD-r²SCAN": 0.21, "HISS": 0.22, "r²SCAN": 0.05}, "part_of_each_relaxation_energy_from_ions_beyond_the_cell_eV": 0.3, "states": [{"charge": 0, "net_spin_μB": 1, "structure_in_HSE06": "One Mg lies on a 6-fold site of Ga, with 6 O at 1.97 to 2.17 Å. One Al lies on a 6-fold site of Ga, with 6 O at 1.88 to 2.00 Å. Those two atoms are 3.18 Å apart.", "relaxation_is_a_rough_one_from_an_extended_curve_in": "HSE06 and r²SCAN", "relaxation_energy_eV": {"HSE06": 0.9, "DD-r²SCAN": 1.21, "HISS": 1.36, "r²SCAN": 0.4}, "phonon_energy_meV": {"HSE06": 35, "DD-r²SCAN": 37, "HISS": 37, "r²SCAN": 32}, "Huang_Rhys_factor": {"HSE06": 21.0, "DD-r²SCAN": 29.0, "HISS": 32.0, "r²SCAN": 7.0}}, {"charge": -1, "net_spin_μB": 0, "structure_in_HSE06": "One Mg lies on a 6-fold site of Ga, with 6 O at 1.99 to 2.16 Å. One Al lies on a 6-fold site of Ga, with 6 O at 1.83 to 2.05 Å. Those two atoms are 3.00 Å apart.", "relaxation_energy_eV": {"HSE06": 1.33, "DD-r²SCAN": 1.48, "HISS": 1.54, "r²SCAN": 0.46}, "phonon_energy_meV": {"HSE06": 42, "DD-r²SCAN": 43, "HISS": 43, "r²SCAN": 42}, "Huang_Rhys_factor": {"HSE06": 28.0, "DD-r²SCAN": 31.0, "HISS": 33.0, "r²SCAN": 7.5}}], "electron_capture": {"reaction": "Al_Ga–Mg_Ga(0) + e⁻ → Al_Ga–Mg_Ga(-1)", "centre": "neutral", "energy_released_eV": {"HSE06": 3.37, "DD-r²SCAN": 3.91, "HISS": 3.93, "r²SCAN": 2.77}, "barrier_rests_on_an_extended_curve_in": "r²SCAN", "Marcus's_barrier_eV": {"HSE06": 1.15, "DD-r²SCAN": 1.23, "HISS": 1.06, "r²SCAN": "over 2.5"}, "emitted_light_eV": {"HSE06": 2.05, "DD-r²SCAN": 2.44, "HISS": 2.39, "r²SCAN": 2.31}, "its_width_at_0_K_eV": {"HSE06": 0.6, "DD-r²SCAN": 0.62, "HISS": 0.63, "r²SCAN": 0.43}, "absorbed_light_that_frees_the_carrier_eV": {"DD-r²SCAN": 5.12, "HISS": 5.3}, "doubts_on_the_cross_section": "The coupling along the line is very weak, as it is where symmetry forbids it, so other vibrations, or a band just past the edge, may carry the capture.", "direct_multiphonon_cross_section_at_300_K_cm²": {"HSE06": "under 1e-24", "DD-r²SCAN": "under 1e-24", "HISS": "under 1e-24", "r²SCAN": "under 1e-24"}, "in_HSE06": {"coupling_eV_per_u½Å": 0.0016, "coupling_taken_at": "Al_Ga–Mg_Ga(0)", "Sommerfeld_factor_at_300_K": 1.0}}, "hole_capture": {"reaction": "Al_Ga–Mg_Ga(-1) + h⁺ → Al_Ga–Mg_Ga(0)", "centre": "attractive", "energy_released_eV": {"HSE06": 0.83, "DD-r²SCAN": 1.63, "HISS": 1.46, "r²SCAN": 0.25}, "barrier_rests_on_an_extended_curve_in": "HSE06, DD-r²SCAN, HISS and r²SCAN", "barrier_on_the_curves_eV": {"HSE06": 0.0, "DD-r²SCAN": 0.03, "HISS": 0.0, "r²SCAN": 0.01}, "Marcus's_barrier_eV": {"HSE06": 0.02, "DD-r²SCAN": 0.02, "HISS": 0.0, "r²SCAN": 0.02}, "emitted_light_eV": {"DD-r²SCAN": 0.42, "HISS": 0.1}, "absorbed_light_that_frees_the_carrier_eV": {"HSE06": 2.16, "DD-r²SCAN": 3.11, "HISS": 3.0, "r²SCAN": 0.71}, "doubts_on_the_cross_section": "A value over 1.1e-14 cm² passes what s-wave scattering allows at 300 K, so it only shows that the capture is very fast.", "direct_multiphonon_cross_section_at_300_K_cm²": {"HSE06": 2.4e-12, "DD-r²SCAN": 1.3e-12, "HISS": 2.5e-12, "r²SCAN": 2.9e-13}, "its_range_among_the_hybrids_in_decades": 0.3, "in_HSE06": {"coupling_eV_per_u½Å": 0.057, "coupling_taken_at": "Al_Ga–Mg_Ga(0)", "Sommerfeld_factor_at_300_K": 28.0, "coefficient_at_300_K_cm³_per_s": 1.5e-05, "cross_section_cm²": {"150 K": 5.4e-12, "450 K": 1.4e-12}, "its_activation_energy_near_300_K_eV": -0.03}}, "agreement_between_methods": {"the_level_lies": {"in the gap's lower half": "HSE06, DD-r²SCAN, HISS and r²SCAN"}, "the_lower_barrier_on_the_curves_is": {"the hole's": "HSE06, DD-r²SCAN, HISS and r²SCAN"}, "the_electron's_capture_is": {"inverted": "HSE06, DD-r²SCAN, HISS and r²SCAN"}, "the_hole's_capture_is": {"not inverted": "HSE06 and r²SCAN", "inverted": "DD-r²SCAN and HISS"}, "range_of_λ_among_the_hybrids_as_percent_of_its_mean": 26}, "atoms_in_HSE06": {"orbital_that_takes_the_carrier": "By Löwdin's projections at x = 0.5 and one k-point, which can make like atoms differ, it has 65% on O7 (mostly p), 6% on O1 (mostly p) and 5% on O6 (mostly p), and 2% on the half of the atoms that is furthest from the defect.", "bonds_and_near_distances_that_change_most_Å_from_0_to_-1": ["O7–Al1 1.995 → 1.834", "O7–Mg1 2.171 → 2.033", "O3–Al1 1.914 → 2.048", "Ga2–O7 1.930 → 1.800", "O10–Mg1 2.068 → 2.165", "O4–Ga1 2.134 → 2.051"], "columns": "atom | place at x = 0, in Å from the defect's middle | move to x = 1, in Å | moments at x = 0 and 1, in μB | Bader charges likewise", "nearest_atoms": ["Mg1 | 0.00 1.59 -0.03 | 0.02 -0.08 -0.09 | 0.01 0.00 | 1.75 1.75", "Al1 | 0.00 -1.59 0.03 | 0.02 0.10 -0.12 | 0.01 0.00 | 2.59 2.59", "O1 | -1.82 -1.49 -0.43 | -0.03 -0.02 0.02 | 0.05 0.00 | -1.41 -1.43", "O2 | 0.32 -2.99 -1.21 | 0.01 0.00 -0.02 | 0.00 0.00 | -1.44 -1.44", "O3 | -0.15 -3.00 1.31 | 0.00 0.00 -0.03 | 0.00 0.00 | -1.44 -1.42", "O4 | 1.85 -1.50 0.52 | 0.02 -0.03 0.04 | 0.02 0.00 | -1.43 -1.43", "O5 | -0.15 -0.12 1.29 | 0.01 0.01 0.02 | 0.01 0.00 | -1.47 -1.47", "O6 | -1.92 1.51 -0.48 | -0.02 0.02 0.02 | 0.02 0.00 | -1.38 -1.39", "O7 | 0.28 -0.14 -1.31 | 0.10 0.01 0.05 | 0.80 0.00 | -0.90 -1.52", "O8 | 0.41 3.11 -1.28 | 0.01 0.00 -0.02 | 0.00 0.00 | -1.40 -1.40", "O9 | 1.95 1.50 0.61 | 0.01 0.02 0.03 | 0.01 0.00 | -1.40 -1.40", "O10 | -0.13 3.13 1.35 | 0.00 -0.01 -0.02 | 0.00 0.00 | -1.40 -1.39", "Ga1 | 1.75 -3.03 2.00 | -0.01 0.02 -0.03 | 0.00 0.00 | 2.05 2.05", "Ga2 | -0.14 0.00 -3.19 | 0.06 -0.01 0.19 | 0.01 0.00 | 1.98 1.97"]}, "curves_in_HSE06": {"columns": "x | Q in u½Å | the cell's energy in eV above its own minimum, of Al_Ga–Mg_Ga(0) | of Al_Ga–Mg_Ga(-1). Brackets mark a point that the curve leaves out, as one charge's electrons are changing their state there or before it, and a dash one that wasn't obtained.", "points": ["-1.79 | -4.21 | 2.604 | 6.812", "-1.31 | -3.09 | 1.399 | 4.883", "-0.86 | -2.02 | 0.600 | 3.285", "0.00 | 0.00 | 0.000 | 1.029", "0.25 | 0.59 | 0.048 | 0.594", "0.50 | 1.17 | 0.182 | 0.271", "0.75 | 1.76 | 0.361 | 0.070", "1.00 | 2.35 | (0.518) | 0.000", "1.36 | 3.19 | (0.760) | 0.152", "1.70 | 4.00 | – | 0.615", "2.05 | 4.81 | – | 1.416", "2.40 | 5.63 | – | 2.618"]}, "host_crystal": {"primitive_cell_Å": ["0.0000 3.0398 0.0000", "-1.3888 0.0000 5.6410", "6.1283 -1.5199 0.0022"], "supercell_matrix": [[-2, -2, -1], [-4, 1, 0], [1, -1, -2]], "nearest_image_Å": 12.6, "means_over_directions_in_r²SCAN": {"optical_permittivity": 3.78, "static_permittivity": 11.0, "mean_longitudinal_optical_phonon_meV": 80}, "masses_of_one_band_and_valley_in_HSE06": {"electron": {"density_of_states": 0.27, "harmonic_mean": 0.27}, "hole": {"density_of_states": 3.7, "harmonic_mean": 3.6}}}, "notes_on_the_results": {"notes_with_values_in_HSE06_unless_they_name_another_method": ["In DD-r²SCAN the carrier changes its orbital on the defect between the minima. The curves keep to one orbital, so barriers beyond that change are less sure."]}, "run_times": ["HSE06 relaxation and search for lower electronic states in our DFT code, 3 runs (170 atoms): 24 to 31 s each on one H100.", "HSE06 in our DFT code: both charges' relaxations, the points of both curves, and the searches for lower electronic states (170 atoms): 192 s on one H100.", "HSE06 relaxation of the perfect supercell, and band edges in the primitive cell, in our DFT code (170 atoms): 19 s on one H200.", "HSE06 electron–phonon couplings with the band edges in our DFT code (170 atoms): 161 s on one H100.", "DD-r²SCAN in our DFT code: both charges' relaxations, the points of both curves, and the searches for lower electronic states (170 atoms): 322 s on one H100.", "DD-r²SCAN relaxation of the perfect supercell, and band edges in the primitive cell, in our DFT code (170 atoms): 17 s on one H200.", "HISS in our DFT code: both charges' relaxations, the points of both curves, and the searches for lower electronic states (170 atoms): 280 s on one H100.", "HISS relaxation of the perfect supercell, and band edges in the primitive cell, in our DFT code (170 atoms): 51 s on one H200.", "r²SCAN in our DFT code: both charges' relaxations, the points of both curves, and the searches for lower electronic states (170 atoms): 967 s on 32 vCPUs (Intel Xeon 6975P-C).", "r²SCAN relaxation of the perfect supercell, and band edges in the primitive cell, in our DFT code (170 atoms): 20 s on 32 vCPUs (AMD EPYC)."]}